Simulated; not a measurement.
{"formula": "PbPt(PO4)2", "space_group": "C2/m", "property": "band gap", "method": {"name": "HSE06, without phonons or spin–orbit coupling, but for the values that name the coupling", "program": "dft", "known_error": "We have no test on such crystals, and in our tests on nine compounds of Pd, Pt or Ir without moments, none an oxide, fluoride or chloride, HSE06 missed the measured gap by 0.3 eV on average, either way."}, "notes": ["If this gap lies between the filled and the empty d levels of Pt, excitations within that shell can absorb light far below it.", "HSE06's band edges were sought on its k-mesh, at points where the ground state's bands lie at or near their edges, and where its own levels pointed to a narrower gap. So a place that symmetry doesn't fix is usually taken from those bands, and is only rough.", "The change that spin–orbit coupling makes to the gap is from HSE06 made self-consistent with it.", "Coordinates of k are in the reciprocal axes of the conventional cell."], "structure": {"cell": {"a": 7.927, "b": 5.197, "c": 7.542, "beta": 93.84}, "sites": [["Pb", "2a", 0, 0, 0], ["Pt", "2c", 0, 0, 0.5], ["P", "4i", 0.37, 0, 0.7076], ["O", "4i", 0.2486, 0, 0.5422], ["O", "4i", 0.305, 0, 0.8911], ["O", "8j", 0.0137, 0.2561, 0.3027]], "relaxed_in": "r²SCAN", "starting_structure": "a calculated one from the Open Quantum Materials Database"}, "values": {"band_gap_eV": 3.28, "gap_type": "indirect", "valence_top_at": "zone-boundary point k = (1, 0, 0)", "conduction_bottom_at": "zone-boundary point k = (0.5, 0.5, −0.5)", "least_direct_gap_eV": 3.45, "least_direct_gap_at": "near k = (0, 0.5, 0)", "band_gap_with_spin_orbit_eV": 3.32, "least_direct_gap_with_spin_orbit_eV": 3.48}, "ground_state": {"method": "r²SCAN", "program": "dft", "energy_above_hull_meV_per_atom": 0, "band_gap_eV": 1.94, "band_gap_with_spin_orbit_eV": 2.0, "magnetic_order": "none"}, "run_times": {"this_property": ["HSE06 single point with band energies, 2 runs (12 atoms): 32 s (30 k-points, bands at 3 k-points) and 44 s (64 k-points, bands at 7 k-points) on 16 vCPUs (Intel Xeon).", "HSE06+SOC single point with band energies (12 atoms, 30 k-points, bands at 3 k-points): 90 s on 16 vCPUs (Intel Xeon).", "Together these used 44 vCPU-minutes."]}}